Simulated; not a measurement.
{"formula": "Fe3B", "space_group": "I-4", "property": "thermal expansion", "method": {"name": "the quasi-harmonic approximation to first order (Grüneisen's relation), by finite displacements in r²SCAN", "program": "The DFT code for the forces and stresses, with our own scripts for the phonons and their sums", "known_error": "In our test of r²SCAN on 24 metals, mostly elements, the mean coefficient near 300 K was typically 10% from the measured one, and nine in ten were within 27%, while along an axis r²SCAN and PBEsol differed by up to 7 × 10⁻⁶/K in seven metals, and by 17 in a layered one."}, "notes": ["The phonons are frozen waves at 2 special wavevectors, in supercells of up to 32 atoms, with the crystal pulled and pushed by up to 0.8%.", "The modes and the stiffness are kept as at 0 K, so above 300 K a real crystal's coefficient usually rises further than these do.", "The full quasi-harmonic approximation, which lets the crystal soften as it swells and here, as a simplification, takes each frequency as a straight line in the strain, is no surer than the first order.", "The listed modes are at the volume of 0 K, and their Grüneisen parameters are for pressure from all sides. A single mode's is less sure than a group's, above all at a low frequency.", "In a metal the axes are much less sure than their mean.", "Left out are defects, melting and other changes of phase, and any anharmonicity beyond the modes' shift with strain.", "The spins are held in their order of 0 K at every temperature, so the change of volume as that order is lost, as in Invar, is left out too, as is their heat capacity.", "In our test the first-order coefficient in plain r²SCAN was 15% too low for Ti, and 11% for Cu.", "Heat's excitation of an ion's low-lying d or f levels isn't calculated, so where such levels are unequally filled the axes can be far off.", "In our test of r²SCAN on magnetic metals, the mean coefficient was 1% too high for Fe, 18% too high for Co, 19% too low for Ni (against values from memory), and 2.4 times the measured one for Cr, which is near its Néel point.", "A mean coefficient is over the directions, and at one temperature unless a range is named. The bulk moduli are Reuss's bound. Those at 0 and 300 K are the static lattice's at those temperatures' volumes, so they have only the softening that comes from swelling. The modes are grouped by frequency, and their Grüneisen parameters are weighted by heat capacity. Those, the thermal pressures and any compliances are at the volume of 0 K with zero-point motion, and the mean coefficient is the thermal pressure over three times the modulus there.", "Wavevectors q are in the reciprocal axes of the conventional cell.", "The remaining notes are on the crystal's structure and ground state.", "A real form can lie above another if it is made at high pressure or temperature. DFT can also misrank two forms, as r²SCAN puts rutile above anatase, and hcp Co above bcc.", "r²SCAN puts the magnetic metals Cr, Fe and Co too low in energy beside many of their compounds, so one that has been made can seem unstable, most of all where that element is among its competing phases.", "r²SCAN can give a metal moments that are too large, or that the real one lacks, and can choose the wrong order."], "caution": "The crystal's structure or ground state is in some doubt; see the notes after the results.", "values": {"mean_linear_expansion_at_300_K_1e-6_per_K": 10.0, "expansion_by_axis_at_300_K_1e-6_per_K": {"a": 10.1, "b": 10.1, "c": 10.0}, "thermal_pressure_by_axis_at_300_K_MPa_per_K": {"a": 5.7, "b": 5.7, "c": 5.8}, "compliances_at_0_K_per_TPa": {"S11 + S12": 2.69, "S13": -0.92, "S33": 3.52}, "mean_linear_expansion_by_temperature_1e-6_per_K": {"100 K": 4.5, "200 K": 8.4, "300 K": 10.0, "400 K": 10.8, "500 K": 11.1, "700 K": 11.5, "1000 K": 11.7, "1300 K": 11.8}, "mean_linear_expansion_from_300_to_1000_K_1e-6_per_K": 11.3, "fully_quasi_harmonic_expansion_at_300_K_1e-6_per_K": 10.5, "mean_gruneisen_parameter_at_300_K": 1.61, "mean_frequency_by_third_of_the_modes_cm-1": {"lowest": 158, "middle": 247, "highest": 442}, "gruneisen_parameter_by_third_of_the_modes": {"lowest": 1.6, "middle": 1.6, "highest": 1.7}, "part_of_mean_expansion_by_third_of_the_modes_1e-6_per_K": {"lowest": 3.7, "middle": 3.5, "highest": 2.8}, "thermal_pressure_at_300_K_MPa_per_K": 5.8, "zero_point_swelling_percent_of_volume": 0.72, "volume_at_300_K_Å3_per_atom": 10.0, "density_at_300_K_g_per_cm3": 7.4, "static_bulk_modulus_GPa": 196, "bulk_modulus_at_0_K_GPa": 192, "bulk_modulus_at_300_K_GPa": 188, "heat_capacity_at_constant_pressure_at_300_K_J_per_K_mol_atoms": 21.8, "specific_heat_at_300_K_J_per_g_K": 0.488, "electrons_part_of_heat_capacity_J_per_K_mol_atoms": 0.4, "calculated_wavevectors": [{"at": "q = (1/2, 1/2, 0)", "percent_of_zone": 50.0, "modes_as_cm-1_and_gruneisen_parameter": [[67, 1.7], [67, 2.4], [92, 1.0], [100, 1.6], [125, 1.3], [156, 1.3], [167, 1.6], [172, 1.22], [174, 2.02], [177, 1.52], [181, 1.54], [182, 1.8], [187, 1.77], [187, 1.51], [193, 1.85], [194, 1.53], [197, 1.6], [209, 1.5], [210, 1.71], [213, 1.75], [227, 1.63], [231, 1.61], [239, 1.49], [240, 1.42], [249, 1.44], [251, 1.68], [257, 1.5], [267, 1.68], [271, 1.67], [274, 1.76], [290, 1.62], [301, 1.79], [309, 1.72], [317, 1.94], [321, 1.64], [325, 1.92], [406, 1.56], [412, 1.69], [416, 1.52], [422, 1.59], [495, 1.82], [503, 1.88], [512, 1.71], [513, 1.87], [533, 1.45], [537, 1.46], [543, 1.42], [543, 1.49]]}, {"at": "q = (1/2, 0, 1/2)", "percent_of_zone": 50.0, "modes_as_cm-1_and_gruneisen_parameter": [[114, 2.7], [123, 2.0], [137, 1.2], [144, 1.6], [150, 1.5], [152, 2.2], [161, 2.0], [168, 1.6], [173, 1.44], [174, 1.35], [182, 1.47], [183, 1.36], [185, 1.04], [190, 1.56], [190, 1.54], [195, 1.63], [206, 1.67], [209, 1.65], [218, 1.63], [222, 1.29], [228, 1.55], [235, 1.57], [248, 1.57], [249, 1.76], [251, 1.52], [261, 1.81], [263, 1.69], [268, 1.66], [273, 1.57], [278, 1.79], [285, 1.53], [290, 1.73], [296, 1.76], [303, 1.7], [320, 1.79], [325, 1.94], [405, 1.48], [406, 1.56], [411, 1.59], [420, 1.52], [489, 1.79], [500, 1.82], [501, 1.87], [517, 1.81], [533, 1.47], [535, 1.45], [538, 1.46], [540, 1.41]]}]}, "measured": ["Measured: density 7.3 g/cm³ (tetragonal, theoretical density)."], "structure": {"cell": {"a": 8.605, "c": 4.268}, "sites": [["Fe", "8g", 0.0212, 0.1387, 0.2357], ["Fe", "8g", 0.0861, 0.6039, 1.0018], ["Fe", "8g", 0.1829, 0.715, 0.511], ["B", "8g", 0.0346, 0.2069, 0.7329]], "relaxed_in": "r²SCAN", "starting_structure": "a calculated one from the Materials Project"}, "ground_state": {"method": "r²SCAN", "program": "dft", "energy_above_hull_meV_per_atom": 38, "magnetic_order": "ferromagnetic"}, "notes_on_the_results": {"notes": ["As a check, a set that samples the zone more coarsely (one special wavevector, in a supercell of 32 atoms) gives a mean coefficient of 10.0 × 10⁻⁶/K and a mean Grüneisen parameter of 1.60, both at 300 K. Along an axis the two sets' coefficients differ by up to 2.0 × 10⁻⁶/K. Both sets were chosen by the learned potential PET-OMat, which gives 12.7 × 10⁻⁶/K for the mean coefficient at 300 K, on a structure that the potential relaxed and DFT didn't.", "In the coarser set of wavevectors, the Grüneisen parameters of the groups of modes differ by up to 0.01, and their mean frequencies by up to 4%.", "No mode at these wavevectors has a negative Grüneisen parameter.", "In DFT the crystal has no imaginary mode at the wavevectors that were calculated for these numbers, near the volume that zero-point motion gives it. The electrons are smeared by 0.25 eV, which can hide an instability that comes from states near the Fermi level. The crystal is stable throughout the zone in the learned potential PET-OMat, on a structure that the potential relaxed and DFT didn't.", "A separate calculation of its harmonic spectrum, by frozen waves, found no imaginary mode at its own wavevectors.", "The remaining notes are on the crystal's structure and ground state.", "Another structure of this formula, one from the Materials Project in space group Pnma, lies 16 meV per atom below the crystal."]}, "run_times": {"this_property": ["The learned potential PET-OMat, relaxation, and quasi-harmonic phonons in supercells (16-atom unit cell): 2.1 min on 4 vCPUs (AMD EPYC).", "r²SCAN single point, 322 runs (spin-polarised): from 16 s (16 atoms, 320 k-points) to 5.6 min (32 atoms, 100 k-points) on 16 vCPUs, summing to 15 h.", "Together these used 233 vCPU-hours."]}}